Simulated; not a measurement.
{"formula": "Ti4TaBi2", "space_group": "I4/mcm", "property": "electric field gradients and quadrupole couplings", "method": {"name": "r²SCAN", "program": "dft", "known_error": "In our tests on 74 crystals, none a known magnet or with a U, 83 quadrupole couplings lay typically 10% from the measured ones, but small ones can be far off, and in four salts with nearly degenerate d orbitals Fe's Mössbauer splittings were mostly 1.6 to 3 times too large."}, "notes": ["The gradients are for atoms at rest. Vzz is the tensor's principal value of largest size. A coupling is the size of eQVzz/h, for the isotope's tabulated quadrupole moment Q (Stone, IAEA, INDC(NDS)-0833, 2021, and for Bi arXiv:2503.19488). The gradients are calculated with harder PAW data than usual, which can change the gradients at elements other than Bi by about a tenth.", "Spin–orbit coupling is left out, which can move the gradients at and beside Ta and Bi. In our tests it moved some heavy elements' by next to nothing, and Bi's in Bi₂Se₃ by over half.", "The remaining notes are on the crystal's structure and ground state.", "r²SCAN can give a metal moments that are too large, or that the real one lacks, and can choose the wrong order."], "caution": "Some of these results are doubtful; see the notes after them.", "structure": {"cell": {"a": 10.658, "c": 5.271}, "sites": [["Ti", "16k", 0.088, 0.2073, 0], ["Ta", "4a", 0, 0, 0.25], ["Bi", "8h", 0.1403, 0.6403, 0]], "relaxed_in": "r²SCAN", "starting_structure": "a calculated one from the Open Quantum Materials Database"}, "values": {"sites": {"Ti": {"Vzz_1e21_V_per_m2": -1.78, "asymmetry": 0.6, "isotope": "49Ti", "quadrupole_coupling_size_MHz": 10.6, "highest_NQR_line_MHz": 2.19}, "Ta": {"Vzz_1e21_V_per_m2": -12.2, "asymmetry": 0.97, "isotope": "181Ta", "quadrupole_coupling_size_MHz": 933, "highest_NQR_line_MHz": 180}, "Bi": {"Vzz_1e21_V_per_m2": 26.3, "asymmetry": 0.57, "Vzz_axis": "along c", "isotope": "209Bi", "quadrupole_coupling_size_MHz": 268, "highest_NQR_line_MHz": 43.4}}}, "ground_state": {"method": "r²SCAN", "program": "dft", "energy_above_hull_meV_per_atom": 137, "magnetic_order": "ferrimagnetic", "kind_of_order_is_decided_in_this_method": false}, "notes_on_the_results": {"notes": ["By Löwdin's projections, Bi's p orbital along the axis of Vzz holds 1.25 electrons, and the two across it 1.28 each on average. These counts move charge from anions to cations, so they compare only between sites with like neighbours, and to about 0.03 electron. In our tests an imbalance of under 0.2 electron followed the gradient poorly.", "At Ti and Ta, a coarser mesh of k-points may change the gradient by up to a quarter, or by 0.04 × 10²¹ V/m² where it is small.", "The gradients are those of the magnetic state, whose order, uneven filling of the orbitals or slight distortion can give a site a gradient or an asymmetry that the structure's symmetry forbids. Where it makes a site's atoms differ, the largest is given. Vzz runs from +22.6 to +26.3 at Bi and from −1.78 to +1.53 at Ti. An NQR line leaves out the hyperfine field of that order, which would split it.", "Where the asymmetry is near 1, Vzz's sign and axis say little.", "The remaining notes are on the crystal's structure and ground state.", "The magnetic order is undecided, since the lowest states are too close to rank with confidence.", "In its magnetic order, a distortion strains the crystal by up to 0.4% and shifts atoms by up to 0.02 Å, which is averaged out in the structure that is given."]}, "run_times": {"this_property": ["r²SCAN single point with electric field gradients, 2 runs (14 atoms, spin-polarised, 800 eV cutoff): 4.0 min (320 k-points) and 6.4 min (648 k-points) on 16 vCPUs (Intel Xeon).", "r²SCAN single point (14 atoms, 320 k-points, spin-polarised): 75 s on 16 vCPUs (AMD EPYC).", "Together these used 3.1 vCPU-hours."]}}